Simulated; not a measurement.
{"formula": "Ag2Zn2TeO6", "space_group": "C2/m", "property": "large polarons", "method": {"name": "r²SCAN, by Fröhlich's model and Feynman's solution of it, from the band masses, the Born charges and the vibrations at Γ", "program": "dft", "known_error": "In our tests on six simple semiconductors and halides, the electrons' coupling lay within 20% of the value that follows from measurements in five (listed by Devreese, arXiv:cond-mat/0004497) and was half of it in CuCl (whose measured phonon we took from memory), and holes, edges of d or f bands and compounds of Pb, Bi or Po weren't tested."}, "notes": ["Spin–orbit coupling is left out. Where an edge is made of the levels of Te, other than s levels, it can change that carrier's mass severalfold, and the other values change with the mass.", "Masses are in electron masses, at the polar phonons' energy from each band edge, and α is the Fröhlich coupling. The model leaves out short-range forces, which can trap a carrier whatever its α.", "Here k is in the reciprocal vectors of the cell that is given.", "The remaining notes are on the crystal's structure and ground state.", "r²SCAN puts Cu's and Ag's filled d levels too high, so such a compound's gap is typically 0.8 to 1.5 eV too narrow, and can close."], "caution": "Some of these results are doubtful; see the notes after them.", "values": {"electron_frohlich_coupling": 1.39, "electron_polaron_binding_meV": 77, "electron_polaron_mass_m_e": 0.58, "hole_frohlich_coupling": 2.79, "hole_polaron_binding_meV": 158, "hole_polaron_mass_m_e": 3.3, "mean_longitudinal_polar_phonon_meV": 55}, "structure": {"cell": {"a": 5.334, "b": 9.18, "c": 6.292, "beta": 96.48}, "sites": [["Ag", "4g", 0, 0.1637, 0], ["Zn", "4h", 0, 0.3376, 0.5], ["Te", "2c", 0, 0, 0.5], ["O", "4i", 0.3253, 0, 0.661], ["O", "8j", 0.1267, 0.1571, 0.3302]], "relaxed_in": "r²SCAN", "starting_structure": "a calculated one from the Alexandria database"}, "ground_state": {"method": "r²SCAN", "program": "dft", "energy_above_hull_meV_per_atom": 30, "magnetic_order": "none"}, "notes_on_the_results": {"notes": ["ε∞ is 4.06 and ε₀ is 8.47, and 1/ε∞ − 1/ε₀, as a mean over directions, is 0.126. The longitudinal polar modes that screen most lie between 32 and 85 meV.", "Electrons, at Γ: the conductivity mass is 0.45, and α uses ⟨√m⟩² = 0.45. Summed over the polar modes, α is 1.39, and with a mean phonon of 54 meV the length √(ħ/2mω) is 12.4 Å. The polaron is bound by 77.4 meV, and its mass is 0.58.", "Holes, at a point near k = (0.14, 0, −0.36): the conductivity mass is 1.7, and α uses ⟨√m⟩² = 1.9. Summed over the polar modes, α is 2.79, and with a mean phonon of 55 meV the length √(ħ/2mω) is 6.1 Å. The polaron is bound by 158 meV, and its mass is 3.3. By direction and band, the masses run from about 1.2 to 3.7 or more, so one mass stands for them only roughly.", "With so narrow a calculated gap, ε∞ and a light band's mass can be far off, and the polarons' values with them."]}, "run_times": {"this_property": ["r²SCAN DFPT Γ-point phonons, permittivity and Born charges with their ground state (11 atoms, 180 k-points, further k-points of its own for the field's response): 64 s on 16 vCPUs (AMD EPYC).", "r²SCAN single point with band energies, 2 runs (11 atoms, 60 k-points): 7 s (bands at 1 k-point) and 20 s (bands at 105 k-points) on 4 vCPUs (AMD EPYC).", "r²SCAN single point with band energies (11 atoms, 60 k-points, bands at 197 k-points): 10 s on 16 vCPUs (AMD EPYC).", "Together these used 22 vCPU-minutes."]}}